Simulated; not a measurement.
{"formula": "Cu2MnGeS4", "space_group": "Pmn2_1", "property": "dielectric response", "method": {"name": "r²SCAN finite displacements for the vibrations and the Born charges, by forces and Berry phases, and PBEsol+U (U = 3.9 eV on Mn) perturbation theory for the electronic permittivity, at 0 K, in its magnetic order and averaged over that order's domains", "program": "dft", "known_error": "In our tests on magnetic insulators, nearly all with a U, PBEsol's electronic permittivity on its own structures was typically 17% above the measured one (17 crystals, whose mean errors ran from 5 to 40%), and in CrN, where it stood in as it does here, both permittivities were about 35% above those of one measured film."}, "notes": ["The indices and the reflectance, at normal incidence, hold well below the gap and above the vibrations, and the polarisability is by Clausius and Mossotti's relation. A single permittivity is a mean over directions, and the single index and the reflectance follow from the mean electronic permittivity. The principal indices are listed lowest first, and the birefringence is their spread.", "Tensors have x along a and y in the plane of a and b, and a Born tensor is that of the atom at its site's listed position, with a row for each direction of the field. An element's sites are numbered in the structure's order.", "The listed frequencies are harmonic, at Γ and transverse, with each degenerate set given once. Stability away from Γ wasn't calculated.", "The static permittivity is for a cell that keeps its shape, so it leaves out any part from a piezoelectric strain.", "The remaining notes are on the crystal's structure and ground state.", "r²SCAN can choose the wrong magnetic order, or give one to a crystal that really has none."], "caution": "Some of these results are doubtful; see the notes after them.", "structure": {"cell": {"a": 7.569, "b": 6.468, "c": 6.216}, "sites": [["Cu", "4b", 0.2495, 0.1734, 0], ["Mn", "2a", 0, 0.3398, 0.4939], ["Ge", "2a", 0, 0.6732, 0.9934], ["S", "2a", 0, 0.3432, 0.8822], ["S", "2a", 0, 0.6865, 0.3552], ["S", "4b", 0.2385, 0.8403, 0.8668]], "relaxed_in": "r²SCAN", "starting_structure": "a calculated one from the Materials Project"}, "values": {"static_permittivity": 10.5, "electronic_permittivity": 8.56, "ionic_permittivity": 1.93, "refractive_index": 2.93, "principal_refractive_indices": [2.83, 2.955, 2.992], "birefringence": 0.162, "reflectance_below_the_gap": 0.241, "electronic_polarisability_Å3_per_formula_unit": 26.0, "static_permittivity_tensor": [[10.2, 0, 0], [0, 10.2, 0], [0, 0, 11.1]], "electronic_permittivity_tensor": [[8.01, 0, 0], [0, 8.73, 0], [0, 0, 8.95]], "born_charges_e": [{"site": "Cu", "mean": 0.58, "tensor": [[0.56, -0.14, -0.11], [0.05, 0.59, -0.06], [0.12, 0.15, 0.61]]}, {"site": "Mn", "mean": 2.04, "tensor": [[2.15, 0, 0], [0, 1.81, 0.12], [0, -0.26, 2.15]]}, {"site": "Ge", "mean": 2.88, "tensor": [[2.88, 0, 0], [0, 2.72, 0.01], [0, -0.1, 3.04]]}, {"site": "S1", "mean": -1.6, "tensor": [[-0.81, 0, 0], [0, -1.91, -0.64], [0, -0.38, -2.06]]}, {"site": "S2", "mean": -1.46, "tensor": [[-0.82, 0, 0], [0, -1.45, 0.21], [0, 0.61, -2.11]]}, {"site": "S3", "mean": -1.52, "tensor": [[-2.25, -0.04, 0.04], [-0.14, -1.18, 0.24], [0.19, 0.16, -1.12]]}], "infrared_active_frequencies_cm-1": [71, 77, 82, 88, 89, 93, 110, 110, 111, 115, 140, 153, 161, 177, 177, 181, 250, 258, 259, 272, 273, 286, 286, 297, 299, 303, 308, 312, 336, 340, 366, 369, 371, 372, 383], "permittivity_that_each_adds": [0.01, 0.06, 0.0, 0.0, 0.0, 0.0, 0.0, 0.01, 0.0, 0.0, 0.0, 0.03, 0.01, 0.0, 0.02, 0.0, 0.18, 0.01, 0.21, 0.04, 0.15, 0.13, 0.13, 0.05, 0.07, 0.07, 0.06, 0.09, 0.0, 0.04, 0.21, 0.01, 0.05, 0.17, 0.09], "other_optical_frequencies_cm-1": [59, 64, 82, 99, 169, 241, 274, 281, 300, 368], "highest_polar_longitudinal_frequency_cm-1": 391}, "measured": ["Measured: highest zone-centre phonon 408 cm⁻¹ (Raman)."], "ground_state": {"method": "r²SCAN", "program": "dft", "energy_above_hull_meV_per_atom": 0, "magnetic_order": "antiferromagnetic"}, "notes_on_the_results": {"notes": ["Perturbation theory here doesn't take r²SCAN with spin, so the electronic permittivity is PBEsol+U's, on the same structure. HSE06 gave no electronic permittivity. One of its runs stopped before its end. So PBEsol stood in for HSE06, with a U of 3.9 eV on Mn. In our tests PBEsol+U's value was 8 to 34% above HSE06's in seven magnets, and 81% in one with a narrow gap, so it doesn't compare well with another crystal's in HSE06.", "Of the 1.93 that the ions add to the mean permittivity, 0.21 comes from the vibration at 366 cm⁻¹ (kinetic energy 74% S and 26% Ge), 0.21 from that at 259 cm⁻¹ (79% S and 12% Cu) and 0.18 from that at 250 cm⁻¹ (75% S and 19% Cu). The polar vibrations' mean frequency, weighted by what each adds and taken over inverse squares, is 287 cm⁻¹. That leaves out those under 153 cm⁻¹, which together add only 0.09.", "The lowest optical vibration's kinetic energy is 77% Cu and 23% S, and the highest one's 74% S and 26% Ge.", "With so narrow a gap the electronic permittivity can be far off.", "For comparison, the crystal was relaxed again and calculated wholly in PBEsol, with a U of 3.9 eV on Mn. Its volume there is 1.0% smaller. That gives a mean electronic permittivity of 8.80 and a static one of 10.7, with the lowest vibration at 55 cm⁻¹. That relaxation, and any run in PBEsol with phonons or Berry phases, count in this record's times, but not in its values.", "The remaining notes are on the crystal's structure and ground state.", "Without a U, the gap in r²SCAN of a compound with moments on an open d shell can be several times too narrow."]}, "run_times": {"this_property": ["r²SCAN finite-difference Γ-point phonons with their ground state (32 atoms, 48 k-points, spin-polarised): 1.9 h on 16 vCPUs (AMD EPYC).", "r²SCAN single point with Berry-phase polarisation, 49 runs (32 atoms, 96 k-points, spin-polarised): 6.8 to 16 min each on 16 vCPUs, summing to 9.2 h.", "HSE06 single point (32 atoms, 16 k-points, spin-polarised): 2.8 min on 16 vCPUs (AMD EPYC).", "HSE06 DFPT permittivity and Born charges with their ground state, unfinished (32 atoms, 16 k-points, spin-polarised): 15 h on 32 vCPUs (AMD EPYC).", "PBEsol+U single point (32 atoms, 16 k-points, spin-polarised): 29 s on 4 vCPUs (AMD EPYC).", "PBEsol+U single point, 3 runs (32 atoms, spin-polarised): from 43 s (72 k-points) to 52 s (96 k-points) on 16 vCPUs (AMD EPYC), summing to 2.3 min.", "PBEsol+U single point with band energies, 4 runs (32 atoms, 72 k-points, spin-polarised): from 48 s (bands at 5 k-points) to 3.5 min (bands at 102 k-points) on 16 vCPUs, summing to 7.7 min.", "PBEsol+U DFPT permittivity and Born charges with their ground state (32 atoms, 48 k-points, spin-polarised): 11 min on 32 vCPUs (AMD EPYC).", "PBEsol+U relaxation (32 atoms, 32 k-points, spin-polarised, 6 steps): 40 s on 16 vCPUs (AMD EPYC).", "PBEsol+U DFPT Γ-point phonons, permittivity and Born charges with their ground state (32 atoms, 50 k-points, spin-polarised): 5.6 h on 32 vCPUs (AMD EPYC).", "Together these used 845 vCPU-hours."]}}